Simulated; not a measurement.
{"formula": "FePt4", "space_group": "I4/m", "property": "surface energy and work function", "of": {"face": "(1 0 1)", "termination": "half a plane of Fe, with Pt at 0.67 Å beneath it as cut"}, "method": {"name": "r²SCAN on a slab", "program": "dft", "known_error": "In our r²SCAN tests on four faces of Fe and Ni, work functions were 0.25 to 1.0 eV too low, and Fe's mean surface energy matched measurement; other magnets' are untested."}, "notes": ["The slab was started in the crystal's magnetic order, and no other was tried at the face.", "The surface stress is rough: in our test on one face of a metal, it went from 0.8 to 1.9 N/m with the mesh and the thickness.", "The moments are sizes, for each element's outermost atoms, however deep those lie. Each is within a sphere whose radius is about 0.4 of its atom's shortest bond, so a change in that bond at the face changes the value by that alone.", "The cut leaves half of one plane on each side, and a face that ends in a whole plane can have very different values.", "The cut breaks 31.2 Pt–Pt (2.72 to 2.80 Å) and 26.7 Fe–Pt (2.73 to 2.76 Å) bonds per nm², for the two new faces together.", "The slab is bare and stoichiometric. A learned potential (PET-OMat) chose its cut and starting positions, from which r²SCAN relaxed it. A reconstruction may have been missed, and no other thickness was tried.", "The values leave out spin–orbit coupling.", "The remaining notes are on the crystal's structure and ground state.", "r²SCAN puts the magnetic metals Cr, Fe and Co too low in energy beside many of their compounds, so one that has been made can seem unstable, most of all where that element is among its competing phases.", "r²SCAN can give a metal moments that are too large, or that the real one lacks, and can choose the wrong order."], "values": {"surface_energy_J_per_m2": 1.97, "work_function_eV": 4.92, "tensile_surface_stress_averaged_over_directions_N_per_m": 1.6, "outer_atoms_move_out_from_slab_middle_A": {"Fe": -0.34}, "moment_within_spheres_of_topmost_atoms_μB": {"Fe": 3.48, "Pt": 0.31}, "their_moment_within_spheres_in_the_crystal_μB": {"Fe": 3.46, "Pt": 0.38}}, "structure": {"cell": {"a": 6.153, "c": 3.921}, "sites": [["Fe", "2a", 0, 0, 0], ["Pt", "8h", 0.2019, 0.3957, 0]], "relaxed_in": "r²SCAN", "starting_structure": "a calculated one from the Alexandria database", "slab": {"atoms": 40, "thickness_A": 13.2, "surface_cell": {"a": 4.77, "b": 9.54, "gamma": 99.7}}}, "ground_state": {"method": "r²SCAN", "program": "dft", "energy_above_hull_meV_per_atom": 65, "magnetic_order": "ferromagnetic"}, "notes_on_the_results": {"notes": ["Another cut of this face gives 1.97 J/m², as the mean of its two sides."]}, "run_times": {"this_property": ["The learned potential PET-OMat, first guess at the structure, which DFT may not use (5 atoms): 7 s on 4 vCPUs (AMD EPYC).", "The learned potential PET-OMat, screening and relaxations of candidate slabs, 3 runs (at most 96 atoms): from 35 s (1 face) to 3.7 min (15 faces) on 16 vCPUs (AMD EPYC), summing to 5.0 min.", "r²SCAN relaxation in a fixed cell (25 atoms, 40 k-points, spin-polarised, cell with vacuum, 4 steps): 3.5 min on 16 vCPUs (Intel Xeon).", "r²SCAN single point (25 atoms, 96 k-points, spin-polarised, cell with vacuum): 6 s on one H100 GPU.", "r²SCAN single point (5 atoms, 2,784 k-points, spin-polarised): 1.9 min on 4 vCPUs (Intel Xeon 6975P-C).", "r²SCAN relaxation in a fixed cell, 4 runs (spin-polarised, cell with vacuum): from 31 s (15 atoms, 100 k-points, 5 steps) to 2.5 min (40 atoms, 32 k-points, 6 steps) on 16 vCPUs, summing to 7.1 min.", "r²SCAN single point, 8 runs (spin-polarised): from 26 s (5 atoms, 2,940 k-points) to 4.3 min (40 atoms, 72 k-points, cell with vacuum) on 16 vCPUs, summing to 13 min.", "Together these used 7.8 vCPU-hours and 6 s of an H100.", "These runs were for 5 cuts of its faces together."]}}